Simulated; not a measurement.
{"formula": "MnRhGeO6", "space_group": "P4_2nm", "property": "magnetic ordering temperature, exchange couplings and magnons", "method": {"name": "r²SCAN+U (U = 1.7 eV on Mn) fit to collinear orders' energies, with a classical Monte Carlo", "program": "The DFT code and UppASD 6.0.2", "known_error": "On oxides and fluorides with a U it was mostly too low, and came within a quarter of the measured ordering temperature for 7 of 9 in our first test but only 1 of 11 in a second, where it gave 0.1 to 2 times the measured one, and it was far too high for a ferromagnetic iodide."}, "notes": ["The couplings are from the energies of collinear orders, with the relaxed crystal held. 25 runs were made, in cells of up to 36 atoms. The k-meshes have 50 to 100 points.", "In a ferrimagnet the Curie–Weiss temperature describes only the susceptibility far above the transition, and says little about the transition itself.", "The magnons are from linear spin-wave theory without anisotropy.", "The Curie–Weiss temperature is much rougher than an ordering temperature, and can have the wrong sign where couplings compete.", "A coupling's neighbours are the number of such pairs that an atom of its first site has, on average.", "With a U the couplings and magnons may still be too strong. Classical spins order too low, which can hide that in the temperature.", "The remaining notes are on the crystal's structure and ground state.", "r²SCAN+U can choose the wrong magnetic order, or give one to a crystal that really has none."], "caution": "Some of these results are doubtful; see the notes after them.", "values": {"curie_temperature_K": 145, "mean_field_temperature_K": 233, "curie_weiss_temperature_K": -145, "model_keeps_the_order": true, "magnon_bandwidth_meV": 138, "spin_wave_stiffness_meV_Å2": 239, "exchange_stiffness_pJ_per_m": 2.2, "mean_spins_with_what_they_induce_μB": {"Mn": 3.0, "Rh": 1.0}, "chief_couplings": [{"pair": "Mn–Rh", "distance_Å": 2.95, "neighbours": 1, "spins": "opposed", "J_meV": -2.7}, {"pair": "Mn–Rh", "distance_Å": 3.47, "neighbours": 2, "spins": "opposed", "J_meV": -22.9}, {"pair": "Mn–Rh", "distance_Å": 3.47, "neighbours": 2, "spins": "opposed", "J_meV": -3.4}, {"pair": "Mn–Rh", "distance_Å": 5.32, "neighbours": 4, "spins": "opposed", "J_meV": -0.9}, {"pair": "Rh–Rh", "distance_Å": 4.43, "neighbours": 4, "spins": "parallel", "J_meV": -0.9}, {"pair": "Rh–Rh", "distance_Å": 5.43, "neighbours": 4, "spins": "parallel", "J_meV": 1.2}, {"pair": "Rh–Rh", "distance_Å": 5.43, "neighbours": 4, "spins": "parallel", "J_meV": 1.1}, {"pair": "Mn–Mn", "distance_Å": 5.43, "neighbours": 4, "spins": "parallel", "J_meV": 0.9}, {"pair": "Mn–Mn", "distance_Å": 6.27, "neighbours": 2, "spins": "parallel", "J_meV": -3.4}]}, "structure": {"cell": {"a": 4.432, "c": 8.874}, "sites": [["Mn", "2a", 0, 0, 0], ["Rh", "2a", 0, 0, 0.3325], ["Ge", "2a", 0, 0, 0.6649], ["O", "4c", 0.1894, 0.1894, 0.8312], ["O", "4c", 0.1971, 0.1971, 0.5055], ["O", "4c", 0.199, 0.199, 0.1593]], "relaxed_in": "r²SCAN+U (U = 1.7 eV on Mn)", "starting_structure": "a calculated one from the Alexandria database"}, "ground_state": {"method": "r²SCAN+U", "program": "dft", "energy_above_hull_meV_per_atom": 37, "magnetic_order": "ferrimagnetic"}, "notes_on_the_results": {"notes": ["They are fitted to E = −Σ J e·e over pairs of unit vectors, so a positive J favours parallel spins. There are 15 couplings, out to 7.4 Å, which take in those of longer bonds. Of the couplings, 6 are too small to tell from none, and taken as none. The fit has no separate term for 5 bonds within that reach, the shortest at 6.27 Å, so their couplings are either missing or taken in by others. The fit misses the energies by 0.97 meV per spin, where those energies span 60 meV per spin. With only 7 of the couplings it misses by 2.5, so the others may be standing in for something else, and the results are rough.", "All of one atom's couplings add up to: Mn +55.8, Rh +64.4 meV. In such a sum each counts as positive where it favours this order. In the model, parallel spins lie 59 meV per spin above this order, with the structure held.", "In the model this order is stable against every small turn, so no spiral, canting or other order lies lower.", "With the same couplings, quantum spins that all had one S would have mean-field and Curie–Weiss temperatures (S + 1)/S times as large as these classical ones. But the model's moments differ in size, and if the real spins do too, no such factor holds.", "The remaining notes are on the crystal's structure and ground state.", "The crystal has moments on Rh, which has no U, and in our tests on such compounds so narrow a gap in r²SCAN+U was typically a seventh of HSE06's.", "The ground state leaves out spin–orbit coupling, which is strong on Rh, and can change or remove the moments, and with them the order and any gap."]}, "run_times": {"this_property": ["r²SCAN+U single point, 5 runs (18 atoms, 100 k-points, spin-polarised): 20 to 35 s each on 4 vCPUs (AMD EPYC), summing to 2.4 min.", "r²SCAN+U single point, 20 runs (36 atoms, spin-polarised): from 13 s (75 k-points) to 57 s (60 k-points) on 16 vCPUs (AMD EPYC), summing to 8.7 min.", "UppASD, classical Heisenberg Monte Carlo temperature scan with the model's ground state and spin waves (4 spins and 36 couplings per cell, supercells of some thousands of spins): 23 s on 16 vCPUs (AMD EPYC).", "Together these used 2.6 vCPU-hours."]}}